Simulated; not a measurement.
{"formula": "NaAc(CO3)2", "space_group": "Pmc2_1", "property": "band gap under pressure", "method": {"name": "r²SCAN, from cells of slightly less and more volume with the shape and atoms relaxed, at 0 K", "program": "dft", "known_error": "In our tests of r²SCAN on nine mostly stiff crystals without moments, the gap's dE/d ln V was on average 1.0 eV from the measured one and its dE/dP 7 meV per GPa, though a soft crystal's error per GPa can be many times that."}, "notes": ["The slopes leave out spin–orbit coupling, which can change them.", "The remaining notes are on the crystal's structure and ground state.", "The gap in r²SCAN is typically 20 to 30% too narrow, by our tests."], "values": {"gap_slope_with_pressure_meV_per_GPa": 58.5, "gap_slope_with_log_volume_eV": -4.06, "least_direct_gap_slope_with_log_volume_eV": -4.37, "hydrostatic_bulk_modulus_GPa": 69.5}, "structure": {"cell": {"a": 5.26, "b": 6.571, "c": 7.381}, "sites": [["Na", "2a", 0, 0.0255, 0], ["Ac", "2b", 0.5, 0.3647, 0.2998], ["C", "2a", 0, 0.4662, 0.972], ["C", "2b", 0.5, 0.0891, 0.7174], ["O", "2a", 0, 0.3591, 0.3932], ["O", "2b", 0.5, 0.2667, 0.6422], ["O", "4c", 0.213, 0.3783, 0.0069], ["O", "4c", 0.2901, 0.0027, 0.2527]], "relaxed_in": "r²SCAN", "starting_structure": "a guess, made by putting other elements into another crystal's structure, and relaxing or resizing it with learned potentials"}, "ground_state": {"method": "r²SCAN", "program": "dft", "energy_above_hull_meV_per_atom": 0, "band_gap_eV": 5.47, "band_gap_with_spin_orbit_eV": 5.47, "magnetic_order": "none"}, "notes_on_the_results": {"notes": ["With 2% less and more volume (steps of 0.02 in ln V), and the shape and atoms relaxed, the pressure changes by +1.46 and −1.32 GPa, which is a bulk modulus of 69.5 GPa. Each 1% of volume changes a by 0.26%, b by 0.33% and c by 0.41%.", "The r²SCAN gap changes by +80 meV when squeezed and by −83 meV when stretched, so dE/d ln V is −4.06 eV and dE/dP is 58.5 meV per GPa.", "The least direct gap changes by +86 meV when squeezed and by −89 meV when stretched, so its dE/d ln V is −4.37 eV and its dE/dP is 62.9 meV per GPa."]}, "run_times": {"this_property": ["r²SCAN relaxation in a fixed cell, 6 runs (20 atoms, 160 k-points): from 44 s (4 steps) to 3.2 min (8 steps) on 16 vCPUs, summing to 12 min.", "r²SCAN single point with band energies, 3 runs (20 atoms, bands at 47 k-points): from 9 s to 23 s (both of those: 54 k-points) on 16 vCPUs, summing to 46 s.", "Together these used 3.3 vCPU-hours."]}}